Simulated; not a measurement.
{"formula": "Cs2AgBiCl6", "space_group": "Fm-3m", "property": "relaxed structure and ground state", "method": {"name": "r²SCAN+rVV10", "program": "dft", "spin_orbit_shift_from": {"band gap": "r²SCAN+rVV10+SOC", "formation energy": "r²SCAN+rVV10+SOC"}, "in_general": "The crystal is relaxed with density functional theory in a plane-wave PAW code, using r²SCAN+rVV10, with spin. That is r²SCAN, a meta-GGA functional, with the nonlocal rVV10 term for dispersion forces. DFT starts from a learned potential's guess (PET-MAD or PET-OMat) where that lies near the starting structure, and from the starting structure too where the guess goes far. A few collinear magnetic orders are tried wherever a moment survives, and the relaxation keeps the starting symmetry unless such an order lowers it. All this is at 0 K, for perfectly ordered crystals, without zero-point energy, spin–orbit coupling or a Hubbard U."}, "structure": {"cell": {"a": 10.719}, "sites": [["Cs", "8c", 0.25, 0.25, 0.25], ["Ag", "4a", 0, 0, 0], ["Bi", "4b", 0.5, 0.5, 0.5], ["Cl", "24e", 0.2486, 0, 0]], "relaxed_in": "r²SCAN+rVV10", "starting_structure": "a measured one from the Crystallography Open Database", "before_relaxation": {"space_group": "Fm-3m", "cell": {"a": 10.793}, "sites": [["Cs", "8c", 0.25, 0.25, 0.25], ["Ag", "4a", 0, 0, 0], ["Bi", "4b", 0.5, 0.5, 0.5], ["Cl", "24e", 0.2522, 0, 0]]}}, "values": {"volume_Å3_per_atom": 30.79, "density_g_per_cm3": 4.29, "formation_energy_eV_per_atom": -1.65, "cohesive_energy_eV_per_atom": 3.16, "band_gap_eV": 2.13, "least_direct_gap_eV": 3.16, "formation_energy_with_spin_orbit_eV_per_atom": -1.609, "band_gap_with_spin_orbit_eV": 1.7, "magnetic_order": "none"}, "measured": ["Measured at an unlisted temperature: a = 10.793 Å (Gao et al., RSC Advances, 2024; COD 7249637). The relaxed volume is 2.0% smaller. In the measured cell, the relaxed fractional coordinates put every atom within 0.04 Å of its measured place."], "notes_on_the_results": {"notes": ["Relaxed Cs₂AgBiCl₆: space group Fm-3m, 10 atoms in the primitive cell, 30.79 Å³ per atom, 4.29 g/cm³", "Neighbours: Cs has 12 Cl at 3.79 Å [CsCl₁₂ cuboctahedron]. Ag has 6 Cl at 2.66 Å [AgCl₆ octahedron]. Bi has 6 Cl at 2.70 Å [BiCl₆ octahedron]. Cl has 1 Ag at 2.66 Å, 1 Bi at 2.70 Å (Ag–Cl–Bi 180°) and 4 Cs at 3.79 Å.", "Formation energy: −1.650 eV per atom, from bcc Cs (space group Im-3m), fcc Ag (space group Fm-3m), rhombohedral Bi (space group R-3m) and Cl₂ molecules.", "Magnetism: no moments survive from a start with parallel spins.", "Band gap (r²SCAN+rVV10): 2.13 eV, indirect, from X to L. The least direct gap is 3.16 eV, at a point near k = (0.78, 0.44, 0.22). Here k is in the reciprocal axes of the conventional cell.", "Band gap in r²SCAN+rVV10, with spin–orbit coupling: 1.70 eV, against 2.13 eV without it. With it the least direct gap is 2.17 eV.", "In r²SCAN+rVV10 the coupling raises the formation energy by 0.041 eV per atom, to −1.609."]}, "run_times": {"this_calculation": ["r²SCAN+rVV10 single point, 3 runs (10 atoms): from 6 s (3×3×3 k-mesh) to 19 s (3×3×3 k-mesh, spin-polarised) on 4 vCPUs, summing to 33 s.", "r²SCAN+rVV10 relaxation (10 atoms, 3×3×3 k-mesh, 5 steps): 27 s on 4 vCPUs (AMD EPYC).", "r²SCAN+rVV10 single point with band energies, 2 runs (10 atoms, 3×3×3 k-mesh): 8 s (bands at 22 k-points) and 11 s (bands at 14 k-points) on 4 vCPUs.", "r²SCAN+rVV10+SOC single point with band energies, 2 runs (10 atoms, 3×3×3 k-mesh): 12 s (bands at 7 k-points) and 35 s (with a search for the band edges over many further k-points) on 16 vCPUs (AMD EPYC).", "Together these used 18 vCPU-minutes."]}}